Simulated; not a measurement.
{"formula": "CrCoIr2", "space_group": "Cmcm", "property": "magnetocrystalline anisotropy and orbital moments", "method": {"name": "r²SCAN with spin–orbit coupling, in the projected form, by second variation, summed by tetrahedra", "program": "dft", "known_error": "On 20 ferromagnetic metals in our tests, given their measured structures and orders, it had the measured easy direction for 16 and the anisotropy constant within a factor of two for 10, but another order can reverse its sign. r²SCAN has no unique form for spins that can tilt. On 60 random magnets with small cells, in the DFT code but with smearing, older PAW data and coarser k-meshes, the spin–orbit part in its multicollinear form, which we trust less, differed from the projected form's by a median of 21%, and had the other sign for 6. In the projected form, second variation came within 10% of self-consistent runs for 56 of the 58 of those that had both."}, "notes": ["With so heavy an element, second variation can be a third off a self-consistent result.", "The anisotropy is for 0 K, and includes the dipolar energy. We haven't tested the orbital moments against measurements.", "The remaining notes are on the crystal's structure and ground state.", "r²SCAN puts the magnetic metals Cr, Fe and Co too low in energy beside many of their compounds, so one that has been made can seem unstable, most of all where that element is among its competing phases.", "r²SCAN can give a metal moments that are too large, or that the real one lacks, and can choose the wrong order."], "structure": {"cell": {"a": 5.457, "b": 9.062, "c": 4.238}, "sites": [["Cr", "4c", 0, 0.1609, 0.25], ["Co", "4c", 0, 0.6651, 0.25], ["Ir", "8g", 0.2455, 0.4087, 0.25]], "relaxed_in": "r²SCAN", "starting_structure": "a calculated one from the Open Quantum Materials Database"}, "values": {"anisotropy_constant_MJ_per_m3": 1.29, "anisotropy_energy_meV_per_magnetic_atom": 0.21, "easy_axis": "c", "hard_axis": "a", "direction_is_clear_of_the_k_point_error": true, "spin_magnetisation_T": 0.08, "orbital_moments_μB": {"spins along c": {"Cr": 0.04, "Co": 0.091, "Ir": 0.112}, "spins along b": {"Cr": 0.06, "Co": 0.082, "Ir": 0.115}}}, "ground_state": {"method": "r²SCAN", "program": "dft", "energy_above_hull_meV_per_atom": 49, "magnetic_order": "ferrimagnetic"}, "notes_on_the_results": {"notes": ["In the calculated order, spins are opposed in all of the Co–Cr pairs at 2.64 Å and in all at 2.73 Å. The real crystal's pattern can be another.", "Spin–orbit coupling is added to the collinear state by second variation. In r²SCAN the spin moments within atomic spheres are Cr −2.54, Co 2.02, Ir 0.56 μB. The magnetic atoms are taken to be those of Cr and Co.", "The easiest direction is c. Spins along b cost 0.210 meV per magnetic atom more, and along a, the hardest, 1.815. The barrier between the first two is K = 1.29 MJ/m³, to within about 0.29 from the k-points and how they are summed.", "In meV per magnetic atom, the energy along b less that along c is made of +0.121 from spin–orbit coupling in second variation with smearing, +0.096 from removing the smearing and −0.007 from the dipolar fields between the atoms (without a sample's shape). Half the change in each element's spin–orbit energy is Cr +0.001, Co +0.096, Ir +0.076. That splits what two elements cause together equally between them, and would add up to the first part if second order were exact. Here the shares add up to +0.173, which is far from it, so they are at best a rough guide to which element causes the anisotropy.", "Orbital moments are means over a site's atoms, projected on orthogonalised (Löwdin) atomic orbitals, in second variation, and positive where parallel to the atom's spin.", "The anisotropy field 2|K|/M would be 40.1 T and the hardness 15.75, but no field, magnetic hardness or energy product is given as a value where μ₀M is under 0.2 T.", "The dipolar part is summed over the spin density of the run without spin–orbit coupling. It leaves out each atom's field on itself, taking an atom to be all the points that lie nearest to it.", "In its projected form, r²SCAN sees the spin density only along the direction that is being tested, so a tilt of the spins away from that direction has no exchange field.", "The finest k-mesh has 11,907 points. The directions' energies are summed on it by tetrahedra, which have no smearing but converge more slowly with the k-mesh. The density, the spin and orbital moments and the elements' shares have a Gaussian smearing of 0.1 eV. The PAW data and the cutoff, of 627 eV, are the defaults of the DFT code."]}, "run_times": {"this_property": ["r²SCAN single point (8 atoms, 441 k-points, spin-polarised): 72 s on 4 vCPUs (Intel Xeon).", "NumPy and SciPy, dipolar sum over the spin density: 7 s on 4 vCPUs (Intel Xeon).", "r²SCAN single point with force-theorem magnetic anisotropy, continued from the converged state, 2 runs (8 atoms, 441 k-points, spin-polarised): 11 min (3,528-point k-mesh for the non-self-consistent bands) and 24 min (11,907-point k-mesh for the non-self-consistent bands) on 4 vCPUs (Intel Xeon).", "Together these used 2.4 vCPU-hours."]}}